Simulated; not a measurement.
{"formula": "HfZr2Ni3PdAs4", "space_group": "Pm", "property": "band gap", "method": {"name": "HSE06, without phonons or spin–orbit coupling, but for the values that name the coupling", "program": "dft", "known_error": "In our tests HSE06 closed several narrow gaps, of up to 0.3 eV, and an optical one of 0.75 eV. A zero can also be false where the real crystal has a lower symmetry."}, "values": {"band_gap_eV": 0.0, "band_gap_with_spin_orbit_eV": 0.0}, "structure": {"cell": {"a": 6.476, "b": 3.83, "c": 7.325, "beta": 90.62}, "sites": [["Hf", "1a", 0, 0, 0], ["Zr", "1b", 0.0536, 0.5, 0.3726], ["Zr", "1b", 0.5459, 0.5, 0.5132], ["Ni", "1a", 0.3693, 0, 0.2493], ["Ni", "1b", 0.1457, 0.5, 0.7545], ["Ni", "1b", 0.6595, 0.5, 0.1366], ["Pd", "1a", 0.8805, 0, 0.6296], ["As", "1a", 0.2729, 0, 0.5865], ["As", "1a", 0.7492, 0, 0.2998], ["As", "1b", 0.2935, 0.5, 0.0603], ["As", "1b", 0.7483, 0.5, 0.8306]], "relaxed_in": "r²SCAN", "starting_structure": "a calculated one from the Open Quantum Materials Database"}, "ground_state": {"method": "r²SCAN", "program": "dft", "energy_above_hull_meV_per_atom": 47, "band_gap_eV": 0.0, "band_gap_with_spin_orbit_eV": 0.0, "magnetic_order": "none"}, "notes_on_the_results": {"notes": ["The valence and conduction bands overlap, by at least 0.44 eV.", "When HSE06 is made self-consistent with spin–orbit coupling, any gap is still under 0.05 eV."]}, "run_times": {"this_property": ["HSE06 single point with band energies (11 atoms, 105 k-points, bands at 15 k-points): 76 s on 16 vCPUs (Intel Xeon).", "HSE06+SOC single point with band energies (11 atoms, 105 k-points, bands at 4 k-points): 4.4 min on 32 vCPUs (AMD EPYC).", "Together these used 2.7 vCPU-hours."]}}